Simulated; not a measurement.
{"formula": "Cu2ZnGeSe4", "space_group": "I-4", "property": "relaxed structure and ground state", "method": {"name": "AM05", "program": "VASP 6.6.1", "in_general": "The crystal is relaxed with density functional theory in VASP, a plane-wave PAW code, using AM05, a GGA functional, with spin. DFT starts from a learned potential's guess (PET-MAD or PET-OMat) where that lies near the starting structure, and from the starting structure too where the guess goes far. A few collinear magnetic orders are tried wherever a moment survives, and the relaxation keeps the starting symmetry unless such an order lowers it. All this is at 0 K, for perfectly ordered crystals, without zero-point energy, spin–orbit coupling, a Hubbard U or long-range dispersion forces. VASP gives the energies, forces and stresses, and our own optimiser moves the atoms and the cell, with the stress corrected for the finite cutoff."}, "structure": {"cell": {"a": 5.579, "c": 11.081}, "sites": [["Cu", "2a", 0, 0, 0], ["Cu", "2c", 0, 0.5, 0.25], ["Zn", "2b", 0, 0, 0.5], ["Ge", "2d", 0, 0.5, 0.75], ["Se", "8g", 0.2433, 0.2464, 0.125]], "relaxed_in": "AM05", "starting_structure": "a calculated one from the Open Quantum Materials Database", "before_relaxation": {"space_group": "I-4", "cell": {"a": 5.679, "c": 11.235}, "sites": [["Cu", "2a", 0, 0, 0], ["Cu", "2c", 0, 0.5, 0.25], ["Zn", "2b", 0, 0, 0.5], ["Ge", "2d", 0, 0.5, 0.75], ["Se", "8g", 0.2434, 0.2463, 0.1252]]}}, "values": {"volume_Å3_per_atom": 21.56, "density_g_per_cm3": 5.59, "formation_energy_eV_per_atom": -0.34, "band_gap_eV": 0.0, "magnetic_order": "none"}, "notes_on_the_results": {"notes": ["Relaxed Cu₂ZnGeSe₄: space group I-4, 8 atoms in the primitive cell, 21.56 Å³ per atom, 5.59 g/cm³", "Neighbours: Cu1 has 4 Se at 2.38 Å [CuSe₄ tetrahedron]. Cu2 has 4 Se at 2.40 Å [CuSe₄ tetrahedron]. Zn has 4 Se at 2.44 Å [ZnSe₄ tetrahedron]. Ge has 4 Se at 2.42 Å [GeSe₄ tetrahedron]. Se has 2 Cu at 2.38 and 2.40 Å, 1 Ge at 2.42 Å and 1 Zn at 2.44 Å. The shortest Cu–Cu distance is 3.93 Å, Cu–Zn 3.93 Å, Cu–Ge 3.93 Å and Zn–Ge 3.93 Å.", "Formation energy: −0.340 eV per atom, from fcc Cu (space group Fm-3m), hcp Zn (space group P6_3/mmc), Ge (space group Fd-3m) and trigonal Se (space group P3_121).", "Magnetism: no moments. No lower state came from starting with parallel spins.", "Band gap (AM05): none, or under 0.05 eV, as the valence and conduction bands touch or nearly do. They are at most 0.01 eV apart, and the search goes no further. The density of states at the Fermi level, averaged over about 0.1 eV, is under 0.02 per eV per atom."]}, "run_times": {"this_calculation": ["The learned potential PET-MAD, first guess at the structure, which DFT may not use (8 atoms): 13 s on 4 vCPUs (AMD EPYC).", "VASP, AM05 single point, 4 runs (8 atoms): from 26 s (32 k-points, spin-polarised, light settings) to 64 s (245 k-points) on 16 vCPUs, summing to 2.5 min.", "The learned potential PET-OMat, finite-difference Hessian to precondition DFT's relaxation (8 atoms): 11 s on 4 vCPUs (Intel Xeon).", "VASP, AM05 relaxation (8 atoms, 128 k-points, 3 steps): 2.5 min on 16 vCPUs (AMD EPYC).", "VASP, AM05 single point with band energies, 2 runs (8 atoms, 245 k-points): 71 s (bands at 17 k-points) and 3.5 min (bands at 442 k-points) on 16 vCPUs.", "Together these used 2.6 vCPU-hours."]}}